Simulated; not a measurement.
{"formula": "MgF2", "space_group": "P4_2/mnm", "property": "a dopant's or impurity's charge states, levels and formation energy", "of": {"defect": "interstitial Fe"}, "series": ["Guests between the atoms in MgF2 (P4_2/mnm)", "Fe between the atoms in different crystals"], "results": {"r²SCAN": {"method": {"name": "r²SCAN supercell at one k-point, searched from several starting structures in PBEsol, with more supplied afterwards, corrected for its size, and set against HSE06's band edges, with the energies of the states that are stable or nearly so from a larger supercell of 192 atoms", "program": "VASP 6.6.1 for the supercells and the alignment of the band edges, and our DFT code for the host's permittivities, gap in HSE06 and competing phases, with our own scripts for the search, the relaxations and the size correction", "known_error": "As it's run here, against 10 measured levels of interstitials (all in Si or Ge), this method was 0.08 eV off on average, or 7% of the gap (18% at worst), where guessing mid-gap is 27% off. Any that it didn't find in the gap (2) count as at its edge. That passed our mark. The tests of the method as it's run here weren't blind: the calculation, and our rules for which values count, were refined after results on those cases had been seen, though nothing was fitted to them. Formation energies were checked only for 8 interstitial 3d metals in Si, and were 0.43 eV (16%) from measured ones on average, and mostly too low.", "formation_energies": "They are VASP's, all lowered by 0.15 eV, which is our DFT code's difference from it on single points at a charge of +2, each with its own elements. That is because VASP's PAW files here are lighter. At a charge of +3 the shifted energy still lies about 0.16 eV above our DFT code's."}, "values": {"host_band_gap_in_HSE06_eV": 9.47, "stable_charges": [3, 2, 1, -1], "further_charges_may_be_stable": true, "transition_levels": [{"charges": "+3/+2", "above_valence_band_eV": 3.05, "below_conduction_band_eV": 6.42}, {"charges": "+2/+1", "above_valence_band_eV": 5.79, "below_conduction_band_eV": 3.68}, {"charges": "+1/-1", "above_valence_band_eV": 8.05, "below_conduction_band_eV": 1.41}], "formation_energy_with_fermi_level_at_valence_band_top_eV": {"+3": -9.48, "+2": -6.43, "+1": -0.65, "0": 7.49, "-1": 15.46, "-2": 25.39}, "formation_energy_with_fermi_level_in_mid_gap_eV": 3.03, "growth_for_these_energies": {"favours_the_defect": "most", "chemical_potentials_from_elements_at_0_K_eV": {"Fe": 0.0}, "in_equilibrium_with": ["elemental Fe"]}, "unpaired_electrons": {"+3": 5, "+2": 4, "+1": 3, "-1": 3}, "capture_of_a_carrier": {"charge_before": 1, "captures": "hole", "zero_phonon_line_eV": 5.79, "relaxation_energy_eV": 2.0, "mean_phonon_energy_meV": null, "huang_rhys_factor": null, "classical_barrier_to_nonradiative_capture_eV": null, "emission_peak_if_radiative_eV": 3.78, "emission_width_at_300_K_eV": 0.9}}, "bader_charges": {"method": "Bader's partition of r²SCAN's density in our DFT code, on VASP's structures and spins, in units of e. They are usually much smaller than formal charges.", "by_the_cell's_charge": {"+3": {"guest": 2.11, "nearest_neighbours": [{"element": "F", "count": 6, "mean_charge": -0.81, "in_the_perfect_crystal": -0.9}]}, "+2": {"guest": 1.54, "nearest_neighbours": [{"element": "F", "count": 4, "mean_charge": -0.84, "in_the_perfect_crystal": -0.9}]}, "+1": {"guest": 0.82, "nearest_neighbours": [{"element": "F", "count": 6, "mean_charge": -0.89, "in_the_perfect_crystal": -0.9}]}, "−1": {"guest": -0.51, "nearest_neighbours": [{"element": "Mg", "count": 2, "mean_charge": 1.73, "in_the_perfect_crystal": 1.8}, {"element": "F", "count": 4, "mean_charge": -0.9, "in_the_perfect_crystal": -0.9}]}}}, "second_code": {"method": "Our DFT code repeated the stable states in r²SCAN as single points on VASP's structures and spins, with its own PAW files and its own energies of the elements. It then searched each for a lower electronic state, with the spin free and the atoms held. The structures, the band edges, any change in a larger supercell and any hydrogen-like estimate are taken from the first calculation, so those aren't checked.", "levels_above_valence_band": {"(+3/+2)": {"VASP_eV": 3.05, "dft_eV": 3.21, "difference_as_percent_of_the_gap": 1.7}, "(+2/+1)": {"VASP_eV": 5.79, "dft_eV": 5.83, "difference_as_percent_of_the_gap": 0.5}, "(+1/−1)": {"VASP_eV": 8.05, "dft_eV": 8.09, "difference_as_percent_of_the_gap": 0.4}}, "formation_energy_from_the_elements_in_mid_gap": {"VASP_eV": 3.18, "dft_eV": 3.03, "difference_as_percent": -4.7}, "search_by_charge": {"+3": "It found no state more than 0.05 eV lower.", "+2": "It found no state more than 0.05 eV lower.", "+1": "It found no state more than 0.05 eV lower.", "−1": "It found no state more than 0.05 eV lower."}}}, "HSE06": {"method": {"name": "HSE06 supercell at one k-point, with the atoms relaxed from where r²SCAN left them after a search in PBEsol, and also from where the other hybrid did, and from the structures that were supplied afterwards, and corrected for its size, with r²SCAN's changes of energy in a larger supercell of 192 atoms", "program": "Our DFT code, after the semilocal runs in VASP 6.6.1, with our own scripts for the search, the relaxations and the size correction", "known_error": "As it's run here, against 9 measured levels of interstitials (all in Si or Ge), this method was 0.13 eV off on average, or 12% of the gap (28% at worst), where guessing mid-gap is 26% off. Any that it didn't find in the gap (2) count as at its edge. That missed our pass mark, since it lacked over a fifth of the levels. It gave no value for 1 more. The tests of the method as it's run here weren't blind: the calculation, and our rules for which values count, were refined after results on those cases had been seen, though nothing was fitted to them."}, "values": {"host_band_gap_eV": 9.47, "stable_charges": [3, 2, 1, -1], "transition_levels": [{"charges": "+3/+2", "above_valence_band_eV": 2.97, "below_conduction_band_eV": 6.5}, {"charges": "+2/+1", "above_valence_band_eV": 6.08, "below_conduction_band_eV": 3.39}, {"charges": "+1/-1", "above_valence_band_eV": 8.18, "below_conduction_band_eV": 1.29}], "capture_of_a_carrier": {"charge_before": 1, "captures": "hole", "zero_phonon_line_eV": 6.08, "relaxation_energy_eV": 2.13, "mean_phonon_energy_meV": null, "huang_rhys_factor": null, "classical_barrier_to_nonradiative_capture_eV": null, "emission_peak_if_radiative_eV": 3.95, "emission_width_at_300_K_eV": 0.93}}}, "DD-RSH-CAM": {"method": {"name": "DD-RSH-CAM supercell at one k-point, with the atoms relaxed from where r²SCAN left them after a search in PBEsol, and also from where the other hybrid did, and from the structures that were supplied afterwards, and corrected for its size, with r²SCAN's changes of energy in a larger supercell of 192 atoms", "program": "Our DFT code, after the semilocal runs in VASP 6.6.1, with our own scripts for the search, the relaxations and the size correction", "known_error": "As it's run here, against 9 measured levels of interstitials (all in Si or Ge), this method was 0.23 eV off on average, or 20% of the gap (54% at worst), and mostly too high, where guessing mid-gap is 26% off. Any that it didn't find in the gap (2) count as at its edge. That missed our pass mark, since it lacked over a fifth of the levels. It gave no value for 1 more. The tests of the method as it's run here weren't blind: the calculation, and our rules for which values count, were refined after results on those cases had been seen, though nothing was fitted to them."}, "values": {"host_band_gap_eV": 14.21, "stable_charges": [3, 2, 1, -1, -2], "transition_levels": [{"charges": "+3/+2", "above_valence_band_eV": 6.8, "below_conduction_band_eV": 7.42}, {"charges": "+2/+1", "above_valence_band_eV": 10.7, "below_conduction_band_eV": 3.51}, {"charges": "+1/-1", "above_valence_band_eV": 11.77, "below_conduction_band_eV": 2.45}, {"charges": "-1/-2", "above_valence_band_eV": 13.91, "below_conduction_band_eV": 0.31}], "capture_of_a_carrier": {"charge_before": 3, "captures": "electron", "zero_phonon_line_eV": 7.42, "relaxation_energy_eV": 1.63, "mean_phonon_energy_meV": null, "huang_rhys_factor": null, "classical_barrier_to_nonradiative_capture_eV": null, "emission_peak_if_radiative_eV": 5.79, "emission_width_at_300_K_eV": null}}}}, "agreement": "The functionals r²SCAN, HSE06 and DD-RSH-CAM agree that this defect can turn positive (a donor level) or negative (an acceptor level), but not on its charges: in r²SCAN and HSE06 it is stable at a charge of +3, +2, +1 and −1; in DD-RSH-CAM at +3, +2, +1, −1 and −2. A level counts here however deep it is, and needn't dope the crystal. Further charges may be stable in r²SCAN. Of the levels that can be compared, (+3/+2) differs most: r²SCAN, HSE06 and DD-RSH-CAM put it 32%, 31% and 48% of the way up their gaps, and differ by 17% of the gap. These results aren't independent: they share the structures that were supplied, the hybrids otherwise start from r²SCAN's structures and spins, or from each other's, and try no other charge, and r²SCAN takes HSE06's band edges.", "formation_energy_from_the_elements_in_mid_gap": {"about": "The guest comes from its element at 0 K, and any atom that it replaces returns to its own, so no compound limits their chemical potentials. The Fermi level is in the middle of HSE06's gap, and each method has its own lowest charge there. The elements have r²SCAN's structures and magnetic orders in each method, but for weak moments and moves worth under 0.05 eV, and any change that r²SCAN found in a larger supercell is added in each. Unless it's noted otherwise, the r²SCAN and rev-vdW-DF2 values are VASP's, shifted by our DFT code's difference from it on single points in r²SCAN. The HSE06 value comes from the same code and supercells as its levels, with no dispersion forces. The rev-vdW-DF2 value comes from single points in VASP on r²SCAN's structures and spins, at each charge within 0.5 eV of the lowest in r²SCAN. HSE06's and rev-vdW-DF2's formation energies haven't been checked against measurements. HSE06's value rests on elemental Fe, and a hybrid is poorly suited to a magnetic metal.", "r²SCAN": {"program": "VASP, shifted towards our DFT code", "charge": 2, "energy_eV": 3.03}, "HSE06": {"program": "our DFT code", "charge": 2, "energy_eV": 2.11, "by_charge_with_fermi_level_at_valence_band_top_eV": {"+3": -10.33, "+2": -7.36, "+1": -1.28, "−1": 15.08}}, "rev-vdW-DF2": {"program": "VASP, shifted towards our DFT code", "charge": 2, "energy_eV": 3.89}, "agreement": {"on_the_sign": "they agree", "spread_eV": 1.78, "spread_as_percent_of_the_mean_size": 59}}, "explaining_quantities": {"about": "These are for the first supercell, and the charges that came out stable, except those whose energy is only an estimate. Each functional relaxes from the last one's structure, and stops once it's predicted to gain under 8 meV more (16 in r²SCAN, after its first step), so distances may be a few hundredths of an Å off its own minimum, or still the last one's. One k-point can split bonds that should be equal, by as much as 6% for a soft centre in a narrow gap, and so a splitting of that size doesn't show a real distortion. A guest's move off its site may be false too. Orbitals are Kohn–Sham ones at the supercell's one k-point, which misses the band edges, and count from that functional's own valence-band top with no correction for the cell's charge, so they aren't transition levels. The nearest atoms needn't all be bonded.", "host_band_edges_on_r²SCAN's_structure_with_the_mean_potentials_aligned": {"r²SCAN": {"valence_band_top_eV": 0.0, "conduction_band_bottom_eV": 8.05}, "HSE06": {"valence_band_top_eV": -1.13, "conduction_band_bottom_eV": 8.34}}, "host_static_permittivity_in_r²SCAN_principal_values": [4.6, 5.4, 5.4], "r²SCAN": {"moments_and_shares": "within VASP's atomic spheres", "by_charge": {"+3": {"no_atom_moved_in_this_functional": true, "nearest_atoms_Å": {"F": [1.88, 1.89, 1.92, 1.96, 1.97, 2.07]}, "largest_move_of_a_host_atom_Å": 2.8, "the_cell's_moment_μB": 5, "moment_on_the_guest_μB": 4.29, "highest_filled_orbital": {"eV": -0.14, "percent_on_the_guest": 0}, "lowest_empty_orbital": {"eV": 2.53, "percent_on_the_guest": 93}}, "+2": {"nearest_atoms_Å": {"F": [1.87, 1.97, 1.98, 2.04]}, "largest_move_of_a_host_atom_Å": 1.92, "the_cell's_moment_μB": 4, "moment_on_the_guest_μB": 3.68, "highest_filled_orbital": {"eV": 4.09, "percent_on_the_guest": 95}, "lowest_empty_orbital": {"eV": 5.25, "percent_on_the_guest": 95}}, "+1": {"no_atom_moved_in_this_functional": true, "nearest_atoms_Å": {"F": [2.01, 2.01, 2.2, 2.2, 2.22, 2.22]}, "largest_move_of_a_host_atom_Å": 0.34, "the_cell's_moment_μB": 3, "moment_on_the_guest_μB": 2.83, "highest_filled_orbital": {"eV": 6.35, "percent_on_the_guest": 95}, "lowest_empty_orbital": {"eV": 7.95, "percent_on_the_guest": 29}}, "-1": {"nearest_atoms_Å": {"F": [2.15, 2.24, 2.32, 2.57, 2.62], "Mg": [2.42, 2.6, 2.64]}, "largest_move_of_a_host_atom_Å": 2.36, "the_cell's_moment_μB": 3, "moment_on_the_guest_μB": 2.94, "highest_filled_orbital": {"eV": 6.17, "percent_on_the_guest": 94}, "lowest_empty_orbital": {"eV": 7.9, "percent_on_the_guest": 94}}}}, "HSE06": {"moments_and_shares": "Hirshfeld's and Voronoi's, in our DFT code", "by_charge": {"+3": {"nearest_atoms_Å": {"F": [1.87, 1.88, 1.91, 1.95, 1.95, 2.06]}, "largest_move_of_a_host_atom_Å": 2.8, "the_cell's_moment_μB": 5, "moment_on_the_guest_μB": 4.35, "highest_filled_orbital": {"eV": -0.15, "percent_on_the_guest": 0}, "lowest_empty_orbital": {"eV": 4.99, "percent_on_the_guest": 88}}, "+2": {"nearest_atoms_Å": {"F": [1.87, 1.95, 1.96, 2.02]}, "largest_move_of_a_host_atom_Å": 1.93, "the_cell's_moment_μB": 4, "moment_on_the_guest_μB": 3.67, "highest_filled_orbital": {"eV": 3.74, "percent_on_the_guest": 89}, "lowest_empty_orbital": {"eV": 8.11, "percent_on_the_guest": 87}}, "+1": {"nearest_atoms_Å": {"F": [2.02, 2.02, 2.2, 2.2, 2.22, 2.22]}, "largest_move_of_a_host_atom_Å": 0.36, "the_cell's_moment_μB": 3, "moment_on_the_guest_μB": 2.79, "highest_filled_orbital": {"eV": 6.29, "percent_on_the_guest": 88}, "lowest_empty_orbital": {"eV": 9.45, "percent_on_the_guest": 13}}, "-1": {"nearest_atoms_Å": {"F": [2.12, 2.25, 2.31, 2.56, 2.59], "Mg": [2.45, 2.62]}, "largest_move_of_a_host_atom_Å": 2.36, "the_cell's_moment_μB": 3, "moment_on_the_guest_μB": 2.92, "highest_filled_orbital": {"eV": 6.41, "percent_on_the_guest": 86}, "lowest_empty_orbital": {"eV": 10.15, "percent_on_the_guest": 13}}}}, "DD-RSH-CAM": {"moments_and_shares": "Hirshfeld's and Voronoi's, in our DFT code", "by_charge": {"+3": {"nearest_atoms_Å": {"F": [1.88, 1.88, 1.91, 1.95, 1.95, 2.02]}, "largest_move_of_a_host_atom_Å": 2.81, "the_cell's_moment_μB": 5, "moment_on_the_guest_μB": 4.56, "highest_filled_orbital": {"eV": -0.14, "percent_on_the_guest": 0}, "lowest_empty_orbital": {"eV": 11.95, "percent_on_the_guest": 86}}, "+2": {"nearest_atoms_Å": {"F": [1.87, 1.97, 1.97, 1.99]}, "largest_move_of_a_host_atom_Å": 1.96, "the_cell's_moment_μB": 4, "moment_on_the_guest_μB": 3.76, "highest_filled_orbital": {"eV": 3.67, "percent_on_the_guest": 89}, "lowest_empty_orbital": {"eV": 14.33, "percent_on_the_guest": 10}}, "+1": {"nearest_atoms_Å": {"F": [2.01, 2.01, 2.19, 2.19, 2.2, 2.2]}, "largest_move_of_a_host_atom_Å": 0.34, "the_cell's_moment_μB": 3, "moment_on_the_guest_μB": 2.84, "highest_filled_orbital": {"eV": 7.27, "percent_on_the_guest": 89}, "lowest_empty_orbital": {"eV": 14.37, "percent_on_the_guest": 8}}, "-1": {"nearest_atoms_Å": {"F": [2.1, 2.3, 2.31, 2.53, 2.56], "Mg": [2.5]}, "largest_move_of_a_host_atom_Å": 2.48, "the_cell's_moment_μB": 3, "moment_on_the_guest_μB": 3.0, "highest_filled_orbital": {"eV": 8.13, "percent_on_the_guest": 34}, "lowest_empty_orbital": {"eV": 14.87, "percent_on_the_guest": 5}}, "-2": {"nearest_atoms_Å": {"F": [2.12, 2.23, 2.27], "Mg": [2.51]}, "largest_move_of_a_host_atom_Å": 2.64, "the_cell's_moment_μB": 2, "moment_on_the_guest_μB": 2.79, "highest_filled_orbital": {"eV": 10.56, "percent_on_the_guest": 26}, "lowest_empty_orbital": {"eV": 14.95, "percent_on_the_guest": 8}}}}}, "structure": {"host": {"relaxed_in": "r²SCAN", "relaxed_by": "our DFT code", "cell": {"a": 4.619, "c": 3.045}, "sites": [["Mg", "2a", 0, 0, 0], ["F", "4f", 0.303, 0.303, 0]], "starting_structure": "a measured one from the Crystallography Open Database"}, "defect_in_r²SCAN": {"supercell_vectors_Å": [[9.239, 0.0, -3.045], [0.0, 4.619, -9.134], [4.619, 9.239, 0.0]], "the_16_nearest_atoms_from_the_guest_by_charge_Å": {"+3": [["F", -1.37, -1.28, -0.07], ["F", 0.92, -0.72, 1.48], ["F", 0.88, -0.7, -1.56], ["F", 1.12, 1.61, -0.1], ["F", -1.0, 0.96, 1.4], ["F", -1.0, 0.98, -1.53], ["Mg", 0.29, 2.47, -1.66], ["Mg", -0.03, 0.16, 3.07], ["F", 1.28, -2.91, -0.05], ["Mg", -0.06, 0.02, -3.23], ["F", -1.25, 3.21, -0.23], ["F", 3.23, -1.34, -0.03], ["Mg", 2.3, -2.17, -1.57], ["Mg", -2.37, -2.15, 1.52], ["F", -1.39, -1.26, 3.01], ["Mg", 2.33, -2.21, 1.52]], "+2": [["F", -0.41, 1.83, 0.0], ["F", -0.67, -0.89, -1.63], ["F", -0.67, -0.9, 1.63], ["F", 1.52, -1.36, -0.05], ["F", 1.82, 0.88, 1.4], ["F", 1.85, 0.9, -1.44], ["Mg", 0.62, -2.42, 1.62], ["Mg", 0.59, -2.44, -1.61], ["Mg", 0.65, 2.55, 1.57], ["Mg", 3.06, 0.1, -0.02], ["Mg", 0.62, 2.57, -1.56], ["F", -0.31, -3.12, 0.01], ["F", -2.79, 0.94, 1.5], ["F", -2.78, 0.96, -1.52], ["F", -0.33, 1.52, -2.97], ["F", -0.35, 1.54, 2.97]], "+1": [["F", -1.15, 1.64, 0.01], ["F", 1.15, -1.64, -0.01], ["F", -1.38, -0.88, -1.46], ["F", 1.38, 0.88, 1.46], ["F", -1.4, -0.89, 1.48], ["F", 1.4, 0.89, -1.47], ["Mg", -2.59, 0.05, 0.01], ["Mg", 2.59, -0.05, -0.01], ["Mg", 0.0, 2.41, -1.56], ["Mg", 0.0, -2.41, 1.56], ["Mg", 0.0, -2.41, -1.57], ["Mg", 0.0, 2.42, 1.57], ["F", -0.92, -3.19, 0.0], ["F", 0.92, 3.19, 0.0], ["F", -0.9, 1.4, -3.01], ["F", 0.9, -1.4, 3.01]], "-1": [["F", 1.65, -1.37, 0.06], ["F", 1.24, 0.93, -1.62], ["F", 1.23, 0.92, 1.74], ["Mg", -0.35, 2.4, 0.11], ["F", -0.7, -1.95, -1.52], ["Mg", -2.11, -0.41, -1.47], ["F", -0.75, -1.94, 1.61], ["Mg", -2.12, -0.37, 1.53], ["Mg", 0.15, -2.84, 0.06], ["Mg", 2.65, -0.4, -1.54], ["Mg", 2.59, -0.44, 1.63], ["F", -1.21, 0.5, -3.06], ["F", -3.07, -1.37, 0.02], ["F", -1.24, 0.54, 3.13], ["F", -2.27, 2.52, 0.5], ["F", 3.4, 0.46, 0.08]]}}}, "notes": {"on all the methods": ["Charges from +4 to −2 were calculated, in a supercell of 78 atoms whose images lie 9.7 Å apart. There, at one mean-value k-point, away from Γ, VASP relaxed 129 defect structures with PBEsol, and then, with r²SCAN, the best at each charge that the defect held. A relaxation stops, often at its first step in the second functional, once it is predicted to gain under 4 meV more in the first or 8 meV in the second (16 after its first step), and that gain is counted. One that runs out of steps may have up to 50 meV left. The size correction (after Kumagai and Oba) uses a static permittivity of 4.6 to 5.4 by axis. Of the structures in PBEsol, 64 began from random places, at charges of +3, +2, +1, 0, −1 and −2, and two of these came to no usable end. Where PBEsol left other forms near the best there, the lowest few were relaxed in r²SCAN too. Last, eleven in PBEsol began from the best structure of a nearby charge. That stage, with its finds carried to nearby charges, lowered the first supercell's own state by 0.30 eV at +2, 0.68 eV at −1 and 0.72 eV at −2. Since the first supercell's size can decide between close structures, three more of them, at charges of +3, +2 and −1, were relaxed in r²SCAN in a larger one too. No clearly lower state came of that. After all that, one more structure was supplied, since other runs of ours suggested a lower state or a further stable charge. At +3 there was one that we had reached by relaxations, at this charge or others, from a starting structure with the guest in a host atom's place and that atom beside it. That one was relaxed in r²SCAN in the first supercell and, if it was sound there, in the larger one, which decides. That lowered r²SCAN's own state by 0.50 eV at +3. Each form that we had reached so was also tried in PBEsol at any nearby charge where it seemed promising, and only the best were supplied.", "But for what was supplied, only its likeliest places and some random ones were calculated, so a lower one may have been missed.", "A guest that takes a host atom's site, and leaves that atom between the others, can count as this defect too, but the search often misses such forms. The values aren't compared with those of the two as separate defects, which may cost less.", "At a charge of +3 it has in effect taken one Mg's site in the first supercell, so the atom without a site is the host's.", "Only the nearest neighbours are listed, so longer bonds may be left out.", "Every value leaves out spin–orbit coupling, which in r²SCAN hardly changes the host's gap.", "The host was relaxed with its symmetry kept. On a coarser k-mesh that both codes took, VASP's gap with the supercell's PAW files differs from our DFT code's in HSE06 by −0.035 eV (−0.4%), and in DD-RSH-CAM by −0.087 eV (−0.6%). The conduction-band bottom is set by our DFT code's gap, so depths below it from VASP's cells would change by as much against VASP's own.", "DD-RSH-CAM's share of exact exchange comes from the electronic permittivity in r²SCAN, and wasn't made self-consistent. Fitted to the screening in the random-phase approximation on r²SCAN's bands, its inverse range is 1.53 Å⁻¹.", "The search can still miss a lower structure. In 91 settled defects of a random sample, twelve further random starting structures at each charge that they held lowered the least energy at some Fermi level by over 0.1 eV in 11, in r²SCAN's first supercell. The median of those falls was 0.4 eV (17% of the gap), and the largest 1.9 eV. Counting unstable charges too, 27 of 424 states fell by over 0.1 eV. This record's values include no such further random structures.", "At a charge of +2, the stage with random starts replaced the search's earlier state, for a gain of under 0.5 eV. That earlier state may not have gone on to any larger supercell or hybrid, where it could be the lower. ", "To scale any error here, 0.1 eV is 1.1% of this crystal's gap in HSE06. The tests and other runs of ours that the methods' notes cite mostly used earlier builds of the programs."], "on r²SCAN": ["Aligned by the mean electrostatic potential, HSE06's valence-band top lies 1.13 eV below r²SCAN's, and its conduction-band bottom 0.29 eV above r²SCAN's, whose gap is 8.05 eV with the supercell's settings. Unless it is said below, a deep level stays put while those edges move, so its depth changes by that edge's shift.", "With r²SCAN, VASP also relaxed the states that are stable or nearly so in a larger supercell, of 192 atoms whose images lie 13.1 Å apart, and corrected them likewise. That changed their energies by −0.12 eV at +3, −0.03 eV at +2, −0.03 eV at +1, −0.03 eV at 0 and −0.04 eV at −1. The results include those changes, while the structures and the relaxation that follows a capture are the first cell's. Any other charge takes the change of the nearest one that was repeated. Counting from the valence-band top, the first cell alone gave (+3/+2) at 2.95 eV; (+2/+1) at 5.79 eV; (+1/−1) at 8.06 eV.", "The level (+1/−1) takes more than one electron at once, but there the charge 0 lies 0.08 eV higher, so near that a negative U isn't shown.", "At a charge of +2, with four unpaired electrons and 94% of the atoms' spin on one Fe, it has 4 F at 1.87 to 2.04 Å, and one Mg atom has moved 1.9 Å away from it. At a charge of +1, with three unpaired electrons and 96% of the atoms' spin on one Fe, it has 6 F at 2.01 to 2.22 Å. At a charge of +3, with five unpaired electrons and 88% of the atoms' spin on one Fe, it has 6 F at 1.88 to 2.07 Å, and one Mg atom has moved 2.8 Å away from it. At a charge of −1, with three unpaired electrons and 96% of the atoms' spin on one Fe, it has 4 F at 2.15 to 2.57 Å and 2 Mg at 2.42 to 2.60 Å, and one F atom has moved 2.4 Å away from it.", "At a charge of +1 the defect can capture a hole from the valence-band top, which frees 5.79 eV. The atoms then rearrange, by 10.0 amu^½ Å in mass-weighted distance, and give 2.00 eV to phonons, so the emission peaks at 3.78 eV. Of that relaxation, 0.95 eV is the correction for the cell's size, mostly for the ions' polarisation beyond it. The motion and its forces are only those within the cell. An atom moves by 1.5 Å or more, even to the nearest copy of the final structure. Any error in HSE06's gap passes into these energies. One pair of parabolas doesn't describe so long a move, so the phonons' energy, the Huang–Rhys factor and the barrier can't be trusted. This isn't the light of a transition within Fe's own d or f shells, which wasn't calculated. The hole is taken from its band's edge, though by this method it first traps itself in this crystal, by 1.42 eV, which would lower the zero-phonon line by as much. In our tests of an earlier version of this method in GaN, emission peaks were 0.15 to 0.9 eV too low, or 4 to 26% of its gap.", "At a charge of +3 at least one starting structure didn't settle, or moved atoms too far out for this cell, and is left out. Where Fe has a partly filled d or f shell, its levels are less sure, since r²SCAN misplaces such a shell.", "At a charge of +4 the atoms that have moved form a chain of bonds from the defect to its own image, and that structure has no energy from a larger supercell. In r²SCAN, 58 other states with such a chain rose in one by a median of 0.4 eV (6% of the gap) more than is usual for their crystal and charge, so the energy and levels at that charge aren't settled.", "These numbers aren't settled, and are only for information. With the Fermi level at the valence-band top, the formation energy came out at −7.95 eV at a charge of +4.", "With the Fermi level less than 3.22 eV above the valence-band top its energy is below zero, so it would form until it had pushed the Fermi level back.", "The size correction reaches 3.6 eV in the first supercell, so the energy at a charge of +3 and +2 is less sure. HSE06 often makes so wide a gap too narrow, by a few tenths of an eV or, in the widest, by over 2 eV, so levels may lie further from one edge or both than is given, and one just inside the true gap may be missed. The edges' error also passes into the formation energies of charged states, and of those with a shallow or localised carrier.", "The chemical potentials rest on energies at 0 K in r²SCAN, by our DFT code, of the elements, the host and any competing phases, each relaxed within its symmetry and searched for lower magnetic states in small cells. Those phases were picked from lists of known and predicted crystals by earlier calculations and learned potentials' estimates, so one may have been missed. Unmeasured cells that seem to be only the host with a little of the guest weren't counted.", "At a charge of −1 it has pushed one F so far that it may have taken that atom's site, and left that atom as the interstitial. The two may then cost less apart."], "on HSE06": ["Our DFT code then relaxed the perfect cell and eleven of the defect's structures in HSE06, on the same lattice. The perfect cell's atoms hardly moved. The valence-band top and the gap of 9.47 eV are HSE06's by our DFT code for the crystal's own cell, whose atoms were relaxed likewise, but on a k-mesh and with its symmetry kept. That hardly changed the gap.", "At each structure's end our DFT code searched for a lower electronic state, with the net spin free. The atoms were held in that search, so it can miss a state that is lower only once they have moved. For the states that count it found none more than 0.03 eV lower.", "At a charge of 0 the defect was also relaxed from the structure and spin that it has in DD-RSH-CAM, which gave no clearly lower state that it holds tightly. At a charge of −1 the defect was also relaxed from the structure and spin that it has in DD-RSH-CAM, which gave no clearly lower state that it holds tightly. Last, this hybrid relaxed the defect straight from each supplied structure. At +3 that gave the state that counts, whose gain on relaxing is from there.", "With r²SCAN, VASP also relaxed the states that are stable or nearly so in a larger supercell, of 192 atoms whose images lie 13.1 Å apart, and corrected them likewise. That changed their energies by −0.12 eV at +3, −0.03 eV at +2, −0.03 eV at +1, −0.03 eV at 0 and −0.04 eV at −1. HSE06 wasn't run in that cell, and its energies at those charges are given the same changes. Any other charge takes the change of the nearest one that was repeated.", "As the Fermi level rises through the gap, the defect's charge goes from +3 to +2, then +1, then −1. (+3/+2) lies 2.97 eV above the valence-band top and 6.50 eV below the conduction-band bottom. (+2/+1) lies 6.08 eV above the valence-band top and 3.39 eV below the conduction-band bottom. (+1/−1) lies 8.18 eV above the valence-band top and 1.29 eV below the conduction-band bottom. It takes more than one electron at once (negative U), and there the charge 0 lies 0.23 eV higher.", "Counting from the valence-band top, the study from r²SCAN's energies, in the same gap, has (+3/+2) at 3.05 eV; (+2/+1) at 5.79 eV; (+1/−1) at 8.05 eV.", "At a charge of +2, with four unpaired electrons and 92% of the atoms' spin on one Fe, it has 4 F at 1.87 to 2.02 Å, and one Mg atom has moved 1.9 Å away from it. At a charge of +3, with five unpaired electrons and 87% of the atoms' spin on one Fe, it has 6 F at 1.87 to 2.06 Å, and one Mg atom has moved 2.8 Å away from it. At a charge of +1, with three unpaired electrons and 93% of the atoms' spin on one Fe, it has 6 F at 2.02 to 2.22 Å. At a charge of −1, with three unpaired electrons and 94% of the atoms' spin on one Fe, it has 4 F at 2.12 to 2.56 Å and 1 Mg at 2.45 Å, and one F atom has moved 2.4 Å away from it.", "The defect's own relaxation in HSE06 gained 0.03 eV at +4, 0.01 eV at +3, 0.01 eV at +2, 0.00 eV at +1, 0.00 eV at 0, 0.02 eV at −1 and 0.06 eV at −2.", "At a charge of +1 the defect can capture a hole from the valence-band top, which frees 6.08 eV. The atoms then rearrange, by 10.0 amu^½ Å in mass-weighted distance, and give 2.13 eV to phonons, so the emission peaks at 3.95 eV. Of that relaxation, 0.96 eV is the correction for the cell's size, mostly for the ions' polarisation beyond it. The motion and its forces are only those within the cell. An atom moves by 1.5 Å or more, even to the nearest copy of the final structure. Any error in HSE06's gap passes into these energies. One pair of parabolas doesn't describe so long a move, so the phonons' energy, the Huang–Rhys factor and the barrier can't be trusted. This isn't the light of a transition within Fe's own d or f shells, which wasn't calculated. This hybrid's light, as it's calculated here, wasn't checked against measurement.", "At a charge of +3 at least one starting structure didn't settle, or moved atoms too far out for this cell, and is left out. Where Fe has a partly filled d or f shell, its levels are less sure, since its starting structures and spins come mostly from semilocal functionals, and a hybrid too can misplace such a shell.", "HSE06 often makes so wide a gap too narrow, by a few tenths of an eV or, in the widest, by over 2 eV, so levels may lie further from one edge or both than is given, and one just inside the true gap may be missed.", "At a charge of −1 it has pushed one F so far that it may have taken that atom's site, and left that atom as the interstitial. The two may then cost less apart."], "on DD-RSH-CAM": ["Our DFT code then relaxed the perfect cell and twelve of the defect's structures in DD-RSH-CAM, on the same lattice. The perfect cell's atoms moved by up to 0.01 Å, which gained 0.03 eV, and the defect's structures were given the same moves beforehand. The valence-band top and the gap of 14.21 eV are DD-RSH-CAM's by our DFT code for the crystal's own cell, whose atoms were relaxed likewise, but on a k-mesh and with its symmetry kept. That widened the gap by 0.01 eV. DD-RSH-CAM's share of exact exchange falls from 100% at short range to 51% at long range, which is the inverse of the crystal's electronic permittivity, and is half way between at 0.3 Å.", "At each structure's end our DFT code searched for a lower electronic state, with the net spin free. The atoms were held in that search, so it can miss a state that is lower only once they have moved. At a charge of 0 the state that counts is that search's, with four unpaired electrons, and lies 0.39 eV below the state with two unpaired electrons from which the search began, which is part of its gain on relaxing.", "At a charge of 0 the defect was also relaxed from the structure and spin that it has in HSE06, which gave no clearly lower state that it holds tightly. At a charge of −1 the defect was also relaxed from the structure and spin that it has in HSE06, which gave no clearly lower state that it holds tightly. Last, this hybrid relaxed the defect straight from each supplied structure. At +3 that gave the state that counts, whose gain on relaxing is from there.", "With r²SCAN, VASP also relaxed the states that are stable or nearly so in a larger supercell, of 192 atoms whose images lie 13.1 Å apart, and corrected them likewise. That changed their energies by −0.12 eV at +3, −0.03 eV at +2, −0.03 eV at +1, −0.03 eV at 0 and −0.04 eV at −1. DD-RSH-CAM wasn't run in that cell, and its energies at those charges are given the same changes. Any other charge takes the change of the nearest one that was repeated.", "As the Fermi level rises through the gap, the defect's charge goes from +3 to +2, then +1, then −1, then −2. (+3/+2) lies 6.80 eV above the valence-band top and 7.42 eV below the conduction-band bottom. (+2/+1) lies 10.70 eV above the valence-band top and 3.51 eV below the conduction-band bottom. (+1/−1) lies 11.77 eV above the valence-band top and 2.45 eV below the conduction-band bottom. It takes more than one electron at once (negative U), and there the charge 0 lies 0.43 eV higher. (−1/−2) lies 13.91 eV above the valence-band top and 0.31 eV below the conduction-band bottom.", "Counting from the valence-band top, the study from r²SCAN's energies, in HSE06's gap of 9.5 eV, has (+3/+2) at 3.05 eV; (+2/+1) at 5.79 eV; (+1/−1) at 8.05 eV. That puts (+3/+2) 6.42 eV, (+2/+1) 3.68 eV and (+1/−1) 1.41 eV below HSE06's conduction-band bottom.", "At a charge of +2, with four unpaired electrons and 94% of the atoms' spin on one Fe, it has 4 F at 1.87 to 1.99 Å, and one Mg atom has moved 2.0 Å away from it. At a charge of +3, with five unpaired electrons and 91% of the atoms' spin on one Fe, it has 6 F at 1.88 to 2.02 Å, and one Mg atom has moved 2.8 Å away from it. At a charge of +1, with three unpaired electrons and 95% of the atoms' spin on one Fe, it has 6 F at 2.01 to 2.20 Å. At a charge of −1, with three unpaired electrons and 94% of the atoms' spin on one Fe, it has 5 F at 2.10 to 2.56 Å and 1 Mg at 2.50 Å, and one F atom has moved 2.5 Å away from it. At a charge of −2, with two unpaired electrons and 78% of the atoms' spin on one Fe, it has 3 F at 2.12 to 2.27 Å and 1 Mg at 2.51 Å, and one F atom has moved 2.6 Å away from it.", "The defect's own relaxation in DD-RSH-CAM gained 0.31 eV at +4, 0.15 eV at +3, 0.10 eV at +2, 0.04 eV at +1, 0.60 eV at 0, 0.15 eV at −1 and 0.36 eV at −2.", "At a charge of +3 the defect can capture an electron from the conduction-band bottom, which frees 7.42 eV. The atoms then rearrange, by 18.4 amu^½ Å in mass-weighted distance, and give 1.63 eV to phonons, so the emission peaks at 5.79 eV. Of that relaxation, 0.57 eV is the correction for the cell's size, mostly for the ions' polarisation beyond it. The motion and its forces are only those within the cell. An atom moves by 1.5 Å or more, even to the nearest copy of the final structure. Any error in DD-RSH-CAM's gap passes into these energies. So this capture's relaxation may include a step from one well to another, which one pair of parabolas doesn't describe, and no phonon energy, Huang–Rhys factor, barrier or width is given. This isn't the light of a transition within Fe's own d or f shells, which wasn't calculated. This hybrid's light, as it's calculated here, wasn't checked against measurement. The guest has a host atom's site at a charge of +3 but not at +2, so the zero-phonon line and any relaxation energy include that rearrangement, which a capture may not bring about.", "At a charge of +3 at least one starting structure didn't settle, or moved atoms too far out for this cell, and is left out. Where Fe has a partly filled d or f shell, its levels are less sure, since its starting structures and spins come mostly from semilocal functionals, and a hybrid too can misplace such a shell.", "In our tests on seven alkali halides, DD-RSH-CAM's gap was within 0.45 eV of the measured one in five, and 0.8 and 1.3 eV too wide in the two fluorides. So this gap may be too wide, and levels may lie nearer one edge or both than is given.", "At a charge of +2, −1 and −2 it has pushed one Mg so far that it may have taken that atom's site, and left that atom as the interstitial. The two may then cost less apart."]}, "run_times": ["HSE06 single point, with a search for lower states, in our DFT code, 2 runs (78 to 79 atoms): 225 to 467 s each on 8 vCPUs (AMD EPYC).", "HSE06 relaxation, with a search for lower states, in our DFT code, 12 runs (78 to 79 atoms): 119 to 6,646 s each on 8 vCPUs (AMD EPYC, Intel Xeon).", "HSE06 band edges of the host in our DFT code (6 atoms): 5 s on 16 vCPUs (AMD EPYC).", "HSE06 relaxation of the host's own cell in our DFT code (6 atoms): 10 s on 8 vCPUs (AMD EPYC).", "HSE06 band edges of the host in our DFT code (6 atoms): 11 s on 8 vCPUs (AMD EPYC).", "DD-RSH-CAM single point, with a search for lower states, in our DFT code (78 atoms): 546 s on 8 vCPUs (AMD EPYC).", "DD-RSH-CAM relaxation, with a search for lower states, in our DFT code, 12 runs (78 to 79 atoms): 270 to 28,830 s each on 8 vCPUs (AMD EPYC, Intel Xeon).", "DD-RSH-CAM band edges of the host in our DFT code (6 atoms): 10 s on 16 vCPUs (AMD EPYC).", "DD-RSH-CAM relaxation of the host's own cell in our DFT code (6 atoms): 80 s on 8 vCPUs (Intel Xeon).", "DD-RSH-CAM band edges of the host in our DFT code (6 atoms): 14 s on 8 vCPUs (AMD EPYC).", "HSE06 relaxation, with a search for lower states, in our DFT code (79 atoms): 25 s on one H100.", "DD-RSH-CAM relaxation, with a search for lower states, in our DFT code, 2 runs (79 atoms): 37 to 118 s each on one H100.", "DD-RSH-CAM single point, with a search for lower states, in our DFT code (79 atoms): 41 s on one H100.", "HSE06 single point of a reference in our DFT code (1 atoms): 72 s on 8 vCPUs (AMD EPYC).", "r²SCAN single point, with a search for lower states, in our DFT code, 5 runs (78 to 79 atoms): 30 to 336 s each on 8 vCPUs (AMD EPYC, Intel Xeon).", "r²SCAN single point of a reference in our DFT code (1 atoms): 4 s on 8 vCPUs (AMD EPYC)."]}